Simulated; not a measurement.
{"material": "amorphous Zr₀.₆Sm₀.₄O₁.₈ on 4H-SiC", "family": "amorphous insulators on GaN and silicon carbide", "design": {"channel": "4H-SiC", "host": "Zr", "guest": "Sm", "share": 0.4, "nitrogen": 0}, "what": "one cell of amorphous Zr₀.₆Sm₀.₄O₁.₈", "formula": "Sm14Zr21O63", "method": "Quenched from the melt with the learned potential PET-MAD, which also gave the vibrations, and relaxed with its cell in r²SCAN (our DFT code). The gap with vibrations is from one snapshot, so its difference from the gap at rest is noisy. A gap is at Γ. It passes over one filled level for every 20 anions, and up to as many empty ones that are spread over fewer than ten atoms. The optical permittivity is from r²SCAN in VASP.", "check_against_measurements": {"summary": "Barriers for holes were compared with 18 photoemission values from three groups, mostly of simple oxides on GaN. A change of insulator within one group's values was 0.63 eV off, against 1.03 eV for predicting no change, but among the metal oxides alone it was hardly better than predicting no change. Barriers for electrons failed the same check (1.6 eV off, no better than no change), and oxynitrides, the interface's own dipole and the other properties are unchecked.", "properties": {"barrier for holes": {"bar": "missed, with an error in a change of 0.63 eV, where 0.5 was allowed and predicting no change gives 1.03", "least_change_taken_as_resolved": "0.65 eV"}}, "failed": {"barrier for electrons": "an error in a change of 1.63 eV, against a bar of 0.50 and 1.60 for predicting no change"}}, "known_limit": "Against 12 measured cases on GaN and SiC, ten of this method's conduction edges were within about 0.8 eV, as often high as low. MgO's was about 3 eV too low, and that of an oxide of Al and Ti 1.5 eV too high. So a change in the barrier for electrons between insulators was no better than predicting none. Where our DFT code holds a lanthanide's 4f shell in the core, it uses pslibrary's PAW files with an added f projector. That projector was set by agreement with VASP, so a repeat in VASP isn't wholly independent.", "caveats": ["The learned potential treated Sm as Y. DFT has Sm with its 4f shell in the core, so the edges leave out any 4f levels.", "By our own rule, a cell is partly crystallised if its cations' strongest Bragg peak is over half a perfect crystal's. Glassy ones have 0.15 to 0.4 of it, and some lie between.", "The hybrid's gaps of these glasses can miss those of real films by about 2 eV either way. Silica's is 9.9 eV against a measured 8.9 (Afanas'ev and Stesmans, 2000), and MgO's barriers on GaN are 2.3 eV for holes and 0.1 for electrons, against a measured 1.2 and 2.8 (Supardan and colleagues, 2019)."], "quench_ps": 13.8, "partly_crystallised": false, "density_g_cm3": 6.065, "optical_permittivity_zz": 4.334, "gap_ev": {"r2scan": 4.38, "hse06": 5.42, "dielectric_dependent_pbe0": 5.997, "dielectric_dependent_pbe0_with_vibrations": 5.691}, "cations": {"Sm": {"anions_around": 7.071, "median_bond_angstrom": 2.376}, "Zr": {"anions_around": 6.238, "median_bond_angstrom": 2.107}}, "largest_force_left_ev_angstrom": 0.033, "structure_from_learned_potential": {"lattice_angstrom": [[10.998, 0.0, 0.0], [0.0, 10.998, 0.0], [0.0, 0.0, 10.998]], "sites_fractional": [["Sm", 0.7245, 0.6243, 0.4532], ["Sm", 0.2593, 0.0639, 0.9258], ["Sm", 0.5477, 0.5615, 0.1215], ["Zr", 0.4666, 0.0175, 0.1495], ["Zr", 0.1241, 0.9212, 0.691], ["O", 0.5621, 0.587, 0.3364], ["O", 0.9646, 0.6385, 0.0576], ["Sm", 0.822, 0.2642, 0.5223], ["O", 0.8366, 0.5908, 0.2825], ["O", 0.2089, 0.6262, 0.363], ["O", 0.7318, 0.4157, 0.4235], ["O", 0.429, 0.7222, 0.7529], ["O", 0.2011, 0.776, 0.6094], ["Sm", 0.5211, 0.3944, 0.3921], ["O", 0.0253, 0.316, 0.5527], ["O", 0.8281, 0.3856, 0.6757], ["O", 0.3857, 0.514, 0.4934], ["O", 0.1709, 0.3534, 0.0716], ["Zr", 0.3952, 0.6649, 0.3649], ["O", 0.2875, 0.2331, 0.8027], ["Zr", 0.539, 0.0733, 0.4213], ["O", 0.0215, 0.7436, 0.2935], ["Sm", 0.8292, 0.5337, 0.961], ["O", 0.7864, 0.9728, 0.8896], ["Zr", 0.8466, 0.9473, 0.4684], ["O", 0.5261, 0.6763, 0.9579], ["Zr", 0.9808, 0.4723, 0.6701], ["Zr", 0.8494, 0.7688, 0.2051], ["O", 0.0761, 0.0848, 0.8069], ["O", 0.1728, 0.2167, 0.2833], ["O", 0.4194, 0.4031, 0.0412], ["O", 0.9212, 0.9674, 0.2847], ["O", 0.4236, 0.4729, 0.766], ["O", 0.5539, 0.2439, 0.5122], ["O", 0.398, 0.1681, 0.0402], ["Zr", 0.024, 0.2562, 0.152], ["Zr", 0.3197, 0.2869, 0.1675], ["O", 0.7428, 0.6962, 0.8593], ["O", 0.3496, 0.4193, 0.2829], ["O", 0.8803, 0.2358, 0.2843], ["Zr", 0.1363, 0.2263, 0.6815], ["O", 0.0973, 0.3803, 0.7811], ["O", 0.9779, 0.8416, 0.7881], ["O", 0.6741, 0.6219, 0.6503], ["Zr", 0.0693, 0.7235, 0.923], ["Sm", 0.2701, 0.4187, 0.8965], ["Zr", 0.6646, 0.8289, 0.9708], ["Zr", 0.0761, 0.7118, 0.4758], ["O", 0.3002, 0.9497, 0.0984], ["O", 0.38, 0.0403, 0.5148], ["Sm", 0.5773, 0.2759, 0.9915], ["O", 0.741, 0.9085, 0.1277], ["O", 0.1757, 0.734, 0.0822], ["O", 0.5933, 0.1735, 0.8069], ["O", 0.9997, 0.8695, 0.5407], ["O", 0.7717, 0.8036, 0.3747], ["Zr", 0.2353, 0.0931, 0.4212], ["Zr", 0.8349, 0.7331, 0.7072], ["O", 0.1862, 0.8717, 0.8786], ["O", 0.6452, 0.4598, 0.9219], ["O", 0.5913, 0.8887, 0.7895], ["O", 0.973, 0.8685, 0.0441], ["O", 0.722, 0.6781, 0.0917], ["O", 0.0372, 0.4191, 0.2859], ["Sm", 0.4362, 0.1857, 0.6684], ["Zr", 0.7832, 0.0756, 0.2047], ["Zr", 0.5675, 0.5853, 0.7997], ["O", 0.2694, 0.2629, 0.5522], ["O", 0.3292, 0.9926, 0.7385], ["O", 0.1264, 0.0687, 0.5731], ["O", 0.9131, 0.6348, 0.5604], ["O", 0.5074, 0.9081, 0.0108], ["O", 0.5221, 0.94, 0.301], ["O", 0.7613, 0.8647, 0.6133], ["O", 0.2019, 0.9352, 0.3586], ["O", 0.7277, 0.0815, 0.3913], ["O", 0.4014, 0.6859, 0.1798], ["Zr", 0.9592, 0.0167, 0.9451], ["Sm", 0.3073, 0.6042, 0.6556], ["Sm", 0.1892, 0.4096, 0.4265], ["Zr", 0.6979, 0.0336, 0.7376], ["O", 0.8318, 0.0884, 0.6145], ["O", 0.4115, 0.1619, 0.2975], ["O", 0.1027, 0.0956, 0.061], ["O", 0.8822, 0.1406, 0.0607], ["O", 0.6445, 0.3897, 0.1838], ["O", 0.6212, 0.1324, 0.1321], ["Sm", 0.3505, 0.7705, 0.9926], ["Sm", 0.1217, 0.9083, 0.1844], ["O", 0.2145, 0.6123, 0.8705], ["Sm", 0.0999, 0.5826, 0.1913], ["O", 0.128, 0.5452, 0.567], ["Zr", 0.4519, 0.8788, 0.6584], ["Zr", 0.8148, 0.4136, 0.2518], ["O", 0.4349, 0.7701, 0.5063], ["O", 0.5735, 0.0178, 0.6004], ["O", 0.9547, 0.5986, 0.81], ["O", 0.9009, 0.3866, 0.0833]]}, "structure_after_r2scan": {"lattice_angstrom": [[11.352, -0.208, 0.068], [-0.208, 11.105, -0.189], [0.068, -0.189, 10.928]], "sites_fractional": [["Sm", 0.7228, 0.6247, 0.4443], ["Sm", 0.2559, 0.0648, 0.925], ["Sm", 0.545, 0.5619, 0.1251], ["Zr", 0.4673, 0.0209, 0.1491], ["Zr", 0.1004, 0.9206, 0.6838], ["O", 0.5494, 0.5805, 0.3426], ["O", 0.9513, 0.6533, 0.0531], ["Sm", 0.8052, 0.2619, 0.5184], ["O", 0.8523, 0.5876, 0.2718], ["O", 0.1985, 0.6231, 0.3618], ["O", 0.7201, 0.4122, 0.4026], ["O", 0.4202, 0.7334, 0.7687], ["O", 0.1811, 0.7796, 0.6068], ["Sm", 0.503, 0.39, 0.4189], ["O", 0.0255, 0.3091, 0.5602], ["O", 0.8262, 0.3929, 0.6742], ["O", 0.3673, 0.5136, 0.4988], ["O", 0.1818, 0.3496, 0.0823], ["Zr", 0.3824, 0.6545, 0.3661], ["O", 0.2807, 0.2352, 0.805], ["Zr", 0.5455, 0.0727, 0.4262], ["O", 0.02, 0.7497, 0.2938], ["Sm", 0.8161, 0.5249, 0.967], ["O", 0.7892, 0.974, 0.8883], ["Zr", 0.8445, 0.9439, 0.4637], ["O", 0.528, 0.676, 0.9606], ["Zr", 0.9832, 0.467, 0.6756], ["Zr", 0.8548, 0.7743, 0.1941], ["O", 0.0691, 0.0844, 0.8053], ["O", 0.1812, 0.2174, 0.2893], ["O", 0.4272, 0.3977, 0.0451], ["O", 0.9188, 0.9701, 0.284], ["O", 0.4155, 0.4802, 0.7636], ["O", 0.5764, 0.24, 0.5265], ["O", 0.4048, 0.1668, 0.046], ["Zr", 0.0307, 0.2571, 0.1576], ["Zr", 0.3254, 0.2875, 0.1718], ["O", 0.7393, 0.6895, 0.8597], ["O", 0.3551, 0.4254, 0.2834], ["O", 0.8773, 0.2356, 0.2846], ["Zr", 0.1352, 0.2269, 0.6814], ["O", 0.0941, 0.3793, 0.7861], ["O", 0.9653, 0.8388, 0.7853], ["O", 0.6642, 0.6183, 0.6446], ["Zr", 0.0636, 0.7283, 0.9187], ["Sm", 0.2685, 0.4223, 0.9011], ["Zr", 0.6664, 0.827, 0.9707], ["Zr", 0.0663, 0.7077, 0.4742], ["O", 0.3045, 0.9509, 0.0928], ["O", 0.3909, 0.0521, 0.5238], ["Sm", 0.5861, 0.2729, 0.9898], ["O", 0.7511, 0.9114, 0.121], ["O", 0.1676, 0.7355, 0.077], ["O", 0.6095, 0.1628, 0.8053], ["O", 0.9947, 0.8715, 0.5306], ["O", 0.7699, 0.8024, 0.362], ["Zr", 0.2529, 0.1024, 0.4267], ["Zr", 0.8303, 0.7223, 0.7068], ["O", 0.1774, 0.8739, 0.8622], ["O", 0.634, 0.4571, 0.8944], ["O", 0.6024, 0.8775, 0.7881], ["O", 0.9753, 0.8734, 0.0401], ["O", 0.7189, 0.6842, 0.0952], ["O", 0.0307, 0.4105, 0.2944], ["Sm", 0.443, 0.1845, 0.6848], ["Zr", 0.7847, 0.0768, 0.2046], ["Zr", 0.5629, 0.5854, 0.7969], ["O", 0.2708, 0.2677, 0.5553], ["O", 0.3707, 0.0012, 0.7593], ["O", 0.1415, 0.0665, 0.5771], ["O", 0.9085, 0.6306, 0.5574], ["O", 0.5178, 0.9064, 0.02], ["O", 0.5117, 0.9452, 0.3007], ["O", 0.7701, 0.8528, 0.6105], ["O", 0.2169, 0.9465, 0.3599], ["O", 0.7281, 0.0747, 0.3899], ["O", 0.3932, 0.682, 0.1835], ["Zr", 0.9567, 0.0191, 0.9466], ["Sm", 0.2939, 0.6172, 0.6617], ["Sm", 0.1823, 0.4073, 0.428], ["Zr", 0.7055, 0.0217, 0.7339], ["O", 0.8336, 0.0825, 0.6103], ["O", 0.4207, 0.178, 0.3106], ["O", 0.1003, 0.0956, 0.0656], ["O", 0.8864, 0.1457, 0.0622], ["O", 0.6932, 0.4083, 0.1262], ["O", 0.6262, 0.1338, 0.1432], ["Sm", 0.3493, 0.7688, 0.9866], ["Sm", 0.124, 0.9132, 0.1883], ["O", 0.2051, 0.6148, 0.869], ["Sm", 0.0781, 0.5778, 0.184], ["O", 0.115, 0.5477, 0.5691], ["Zr", 0.4601, 0.8765, 0.6655], ["Zr", 0.8256, 0.4108, 0.2471], ["O", 0.4129, 0.7626, 0.5158], ["O", 0.5862, 0.998, 0.5911], ["O", 0.9515, 0.5994, 0.8099], ["O", 0.9369, 0.3955, 0.0837]]}, "run_times": ["r²SCAN and HSE06 on the channel's crystal in our DFT code (8 atoms): 8 s on 16 vCPUs (Intel Xeon).", "melt, quench and vibrations of the glass with PET-MAD, 6 runs (98 atoms): 1,006 to 2,335 s each on 4 vCPUs (AMD EPYC, Intel Xeon).", "r²SCAN relaxation of the glass in our DFT code, 6 runs (98 atoms): 217 to 814 s each on 16 vCPUs (Intel Xeon).", "levels of the glass in our DFT code, once with HSE06 and twice with dielectric-dependent PBE0, 6 runs (98 atoms): 356 to 635 s each on 16 vCPUs (Intel Xeon).", "melt and quench of the insulator on the channel with PET-MAD, 10 runs (278 atoms): 809 to 1,934 s each on 16 vCPUs (AMD EPYC, Intel Xeon).", "r²SCAN relaxation of the stack in our DFT code, 10 runs (374 atoms): 261 to 964 s each on 16 vCPUs (Intel Xeon)."]}